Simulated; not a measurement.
{"series": "Loss of X from Al(OH)2X as a radical, in the gas", "what_changes": "the ligand X", "about": "These values are gathered from the members' own records, and the series may have further members that aren't given here. A pair of members is compared in the methods that have both. The methods disagree on it if two put it in opposite orders, each by more than any stated margin, and it's otherwise too close to tell if one is within that margin. Signs are counted likewise. A percentage is null where the mean size is within the margin. Agreement between methods doesn't show that they're right.", "quantities": [{"quantity": "the reaction's enthalpy at 298 K, in kJ/mol", "methods_and_checks": ["Single points, in Gaussian bases, on PBE0-D3(BJ) structures, with shared vibrational and spin–orbit terms. CCSD(T) is in a triple-zeta basis, with MP2's correction to quadruple zeta. A member may never have been made. The check that follows covers only the members that are marked as within it. On 36 measured main-group bond enthalpies (nearly all to H, halogens or alkyls, and none of them to Ga or In), ωB97M-V is off by a mean of 10 kJ/mol (3.1%), and passes the marks that were set beforehand."], "members": [{"member": "AlMe(OH)2 (X = Me)", "ωB97M-V": 362.7, "PBE0-D3(BJ)": 338.6, "r²SCAN-D4": 324.0, "ωB97M(2)": 354.9, "CCSD(T)": 350.9}, {"member": "AlF(OH)2 (X = F)", "ωB97M-V": 657.3, "PBE0-D3(BJ)": 627.9, "r²SCAN-D4": 638.6, "ωB97M(2)": 647.6, "CCSD(T)": 658.3}, {"member": "AlCl(OH)2 (X = Cl)", "ωB97M-V": 504.2, "PBE0-D3(BJ)": 483.2, "r²SCAN-D4": 487.0, "ωB97M(2)": 493.2, "CCSD(T)": 493.7}, {"member": "Al(NMe2)(OH)2 (X = NMe2, dimethylamido)", "ωB97M-V": 391.4, "PBE0-D3(BJ)": 363.1, "r²SCAN-D4": 353.2, "ωB97M(2)": 387.9, "CCSD(T)": 390.7}, {"member": "Al(OH)3 (X = OH, hydroxo)", "ωB97M-V": 542.5, "PBE0-D3(BJ)": 513.7, "r²SCAN-D4": 516.2, "ωB97M(2)": 536.5, "CCSD(T)": 540.9}], "agreement": {"margin": 4.0, "all methods": {"on_each_member's_sign": {"agree": 5, "disagree": 0}, "on_each_pair's_order": {"agree": 10, "disagree": 0}}, "PBE0-D3(BJ) against ωB97M-V": {"on_each_member's_sign": {"agree": 5, "disagree": 0}, "on_each_pair's_order": {"agree": 10, "disagree": 0}, "mean_difference": -26.3, "mean_absolute_difference_as_percent_of_the_mean_size": 5.4, "mean_absolute_difference_in_changes_between_members_as_percent_of_their_mean_size": 2.9}, "r²SCAN-D4 against ωB97M-V": {"on_each_member's_sign": {"agree": 5, "disagree": 0}, "on_each_pair's_order": {"agree": 10, "disagree": 0}, "mean_difference": -27.8, "mean_absolute_difference_as_percent_of_the_mean_size": 5.7, "mean_absolute_difference_in_changes_between_members_as_percent_of_their_mean_size": 8.4}, "ωB97M(2) against ωB97M-V": {"on_each_member's_sign": {"agree": 5, "disagree": 0}, "on_each_pair's_order": {"agree": 10, "disagree": 0}, "mean_difference": -7.6, "mean_absolute_difference_as_percent_of_the_mean_size": 1.5, "mean_absolute_difference_in_changes_between_members_as_percent_of_their_mean_size": 2.5}, "CCSD(T) against ωB97M-V": {"on_each_member's_sign": {"agree": 5, "disagree": 0}, "on_each_pair's_order": {"agree": 10, "disagree": 0}, "mean_difference": -4.72, "mean_absolute_difference_as_percent_of_the_mean_size": 1.0, "mean_absolute_difference_in_changes_between_members_as_percent_of_their_mean_size": 4.8}}}, {"quantity": "the length of the bond that breaks, in Å", "methods_and_checks": ["Relaxed in PBE0-D3(BJ), in the DFT code. On 33 measured gas-phase bond lengths, PBE0-D3(BJ) is off by a mean of 0.009 Å (0.5%), and passes the marks that were set beforehand."], "members": [{"member": "AlMe(OH)2 (X = Me)", "PBE0-D3(BJ)": 1.938}, {"member": "AlF(OH)2 (X = F)", "PBE0-D3(BJ)": 1.642}, {"member": "AlCl(OH)2 (X = Cl)", "PBE0-D3(BJ)": 2.081}, {"member": "Al(NMe2)(OH)2 (X = NMe2, dimethylamido)", "PBE0-D3(BJ)": 1.763}, {"member": "Al(OH)3 (X = OH, hydroxo)", "PBE0-D3(BJ)": 1.688}]}]}